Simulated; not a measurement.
{"formula": "Li3AmO4", "space_group": "I4/mmm", "property": "band gap", "method": {"name": "HSE06, without phonons or spin–orbit coupling", "program": "our DFT code", "known_error": "We have no test on such magnets, and in our tests on four magnetic dioxides of actinides HSE06 missed the measured gap by 0.3 eV on average."}, "notes": ["Whether the gap is direct is judged in the zone of the magnetic cell, which is twice as large as the crystal's primitive cell and folds its bands.", "With americium this gap may depend on the code: in our one test, of its diiodide, VASP's was 0.4 eV narrower than our DFT code's.", "Spin–orbit coupling, which is left out, splits a partly filled f shell, and may change this gap markedly.", "The remaining notes are on the crystal's structure and ground state.", "Nearly all the compounds of Am from which the hull is built are copies of like elements' compounds, so a missing competing phase is likelier than usual.", "A partly filled 5f shell has several states in r²SCAN, and a calculation can end in one that is up to 0.1 eV per atom above the lowest, with another gap and another ranking of the magnetic orders. In our tests against measurement, r²SCAN bound trivalent americium too weakly, by about 0.8 eV for each Am atom, and tetravalent by 0.4. So it can make americium divalent where it really isn't.", "r²SCAN puts the filled 5f levels of americium too high and the empty ones too low, so the real gap may be much wider than r²SCAN's, as it was by 1.5 to 2 eV in our tests of three dioxides.", "r²SCAN can choose the wrong magnetic order, or give one to a crystal that really has none."], "caution": "The crystal's structure or ground state is in some doubt; see the notes after the results.", "values": {"band_gap_eV": 3.08, "gap_type": "indirect", "least_direct_gap_eV": 3.16, "band_gap_with_spin_orbit_eV": null}, "structure": {"cell": {"a": 4.406, "c": 8.352}, "sites": [["Li", "2a", 0, 0, 0], ["Li", "4d", 0, 0.5, 0.25], ["Am", "2b", 0, 0, 0.5], ["O", "4c", 0, 0.5, 0], ["O", "4e", 0, 0, 0.2635]], "relaxed_in": "r²SCAN", "starting_structure": "a guess, made by putting other elements into another crystal's structure, with its cell estimated from like compounds, by learned potentials and a fit to DFT's volumes"}, "ground_state": {"method": "r²SCAN", "program": "our DFT code", "energy_above_hull_meV_per_atom": 0, "band_gap_eV": 1.28, "band_gap_with_spin_orbit_eV": 1.09, "magnetic_order": "antiferromagnetic"}, "notes_on_the_results": {"notes": ["HSE06 with spin–orbit coupling isn't set up here for magnets. The change that the coupling makes in r²SCAN would leave a gap of 2.88 eV, but what it does to this partly filled shell there needn't hold in HSE06.", "The remaining notes are on the crystal's structure and ground state.", "The ground state's moments on americium are the spins alone, without the orbital moments that spin–orbit coupling brings. The real moments on americium, and their order, may be quite different, or they may vanish."]}, "run_times": {"this_property": ["Our DFT code, HSE06 single point with band energies (16 atoms, 48 k-points, bands at 7 k-points, spin-polarised): 2.8 min on 16 vCPUs (AMD EPYC).", "Our DFT code, PBEsol+U single point, 2 runs (16 atoms, 3×3×3 k-mesh, spin-polarised): 5 to 6 s each on 4 vCPUs (Intel Xeon).", "Our DFT code, PBEsol+U search for the lowest filling of the orbitals (16 atoms, 3×3×3 k-mesh, spin-polarised, light settings): 9 s on 4 vCPUs (Intel Xeon).", "Our DFT code, HSE06 single point (16 atoms, 48 k-points, spin-polarised): 57 s on 16 vCPUs (AMD EPYC).", "Together these used 62 vCPU-minutes."]}}